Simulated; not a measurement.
{"formula": "Ba3SrCa4", "space_group": "Pmn2_1", "property": "relaxed structure and formation energy", "method": {"name": "r²SCAN", "program": "dft", "known_error": "On alloys and other crystals with few anions or none in our tests, it missed measured formation enthalpies by 0.05 eV per atom and volumes by 1.5% on average. Its competing phases and elements may have used any of our builds. Put on one zero, their energies agreed within 0.13 meV per atom in nine of ten, but about one magnetic run in fifty ended in another state."}, "notes": ["A learned potential took the relaxation's first steps, and DFT finished it. No distortion of lower symmetry was looked for, except any that an order of spins or orbitals brings, so the crystal may be unstable against one.", "The hull is built from a list of measured and predicted phases of these elements, in the same method. Most of those were relaxed by a learned potential and then loosely by DFT, which in a few left the potential's cell as it was.", "The states at the Fermi level are averaged over about 0.1 eV.", "A label such as Ba1 counts that element's sites, in the structure's order.", "The formation energy is relative to bcc Ba, fcc Sr (ferromagnetic in r²SCAN, unlike the real metal; the moments lower that metal by about 8 meV per Sr atom) and fcc Ca.", "Our list of phases has no other structure of this formula, so none was compared."], "caution": "Some of these results are doubtful; see the notes after them.", "structure": {"cell": {"a": 13.59, "b": 8.51, "c": 7.286}, "sites": [["Ba", "2a", 0, 0.131, 0], ["Ba", "4b", 0.2445, 0.1334, 0.3522], ["Sr", "2a", 0, 0.6188, 0.0194], ["Ca", "2a", 0, 0.3882, 0.5243], ["Ca", "2a", 0, 0.8623, 0.505], ["Ca", "4b", 0.244, 0.6179, 0.3496]], "relaxed_in": "r²SCAN", "before_relaxation": {"source": "a calculated one from the Alexandria database", "space_group": "Pmn2_1", "cell": {"a": 13.615, "b": 8.443, "c": 7.098}, "sites": [["Ba", "2a", 0, 0.1315, 0], ["Ba", "4b", 0.2459, 0.1358, 0.3645], ["Sr", "2a", 0, 0.619, 0.0159], ["Ca", "2a", 0, 0.3874, 0.5183], ["Ca", "2a", 0, 0.8664, 0.5019], ["Ca", "4b", 0.244, 0.6191, 0.3599]]}}, "values": {"formation_energy_eV_per_atom": -0.012, "energy_above_hull_meV_per_atom": 0, "cohesive_energy_eV_per_atom": 2.04, "band_gap_eV": 0.0, "states_at_fermi_level_per_eV_per_atom": 0.4, "unenhanced_sommerfeld_coefficient_mJ_per_K2_per_mol_of_atoms": 0.94, "density_g_per_cm3": 2.6, "volume_Å3_per_atom": 52.66, "magnetic_order": "ferromagnetic", "kind_of_order_is_decided_in_this_method": false, "net_moment_μB_per_formula_unit": 0.05, "dimensions_of_bonding": 3, "is_polar": true, "nearest_neighbours_Å": {"Ca–Ca": 4.04, "Ba–Ca": 4.1, "Sr–Ca": 4.1}, "neighbours": {"Ba1": "6 Ca at 4.10 to 4.40 Å, 2 Sr at 4.15 and 4.36 Å and 4 Ba (2 at 4.20 and 2 at 4.27 Å) [anticuboctahedron]", "Ba2": "7 Ca at 4.12 to 4.39 Å, 4 Ba (1 at 4.20, 1 at 4.27 and 2 at 4.30 Å) and 1 Sr at 4.24 Å [anticuboctahedron]", "Sr": "8 Ca at 4.10 to 4.28 Å and 4 Ba (1 at 4.15, 2 at 4.24 and 1 at 4.36 Å) [anticuboctahedron]", "Ca1": "5 Ca (1 at 4.04, 2 at 4.05 and 2 at 4.21 Å), 4 Ba (1 at 4.10, 2 at 4.16 and 1 at 4.40 Å) and 2 Sr at 4.11 and 4.17 Å", "Ca2": "3 Ca (1 at 4.04 and 2 at 4.07 Å), 2 Sr at 4.10 and 4.28 Å and 6 Ba at 4.20 to 4.33 Å", "Ca3": "5 Ca at 4.05 to 4.21 Å, 2 Sr at 4.10 and 4.21 Å and 5 Ba at 4.12 to 4.39 Å [anticuboctahedron]"}, "lowest_mixture_of_other_formulas": [{"formula": "Ca", "share_of_atoms": 0.466}, {"formula": "Ba13Sr2", "space_group": "P-1", "share_of_atoms": 0.433, "formation_energy_eV_per_atom": -0.022, "structure_is_from": "Alexandria"}, {"formula": "Sr2Ca", "space_group": "P-3m1", "share_of_atoms": 0.101, "formation_energy_eV_per_atom": -0.01, "structure_is_from": "our own calculations"}], "energy_above_that_mixture_meV_per_atom": -1}, "notes_on_the_results": {"notes": ["A rougher run with slight opposed spins ended close enough in energy to parallel spins that those may not be the lowest, so the kind of order isn't decided.", "The relaxed crystal is itself among the listed phases, one from Alexandria.", "DFT often gives a metal weak moments that the real one lacks, so this one's may not be real."]}, "run_times": {"relaxation_and_ground_state": ["The learned potential PET-MAD, first guess at the structure, which DFT may not use (16 atoms): 13 s on 4 vCPUs (AMD EPYC).", "r²SCAN single point, 2 runs (16 atoms): 34 s (48 k-points, light settings) and 4.0 min (18 k-points, spin-polarised) on 4 vCPUs (AMD EPYC).", "r²SCAN single point, 9 runs (16 atoms, 48 k-points, spin-polarised, light settings): 34 s to 2.5 min each on 16 vCPUs (AMD EPYC), summing to 12 min.", "r²SCAN relaxation, 5 runs (16 atoms): from 14 s (48 k-points, 2 steps) to 90 s (108 k-points, spin-polarised, 2 steps) on 16 vCPUs (AMD EPYC), summing to 4.9 min.", "r²SCAN single point with band energies, 3 runs (16 atoms, 108 k-points, spin-polarised): from 1.8 min (bands at 7 k-points) to 2.8 min (bands at 86 k-points) on 16 vCPUs (AMD EPYC), summing to 6.9 min.", "Together these used 6.6 vCPU-hours."]}}